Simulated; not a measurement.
{"formula": "TlTa3O6(SeO3)2", "space_group": "P-3m1", "property": "electric field gradients and quadrupole couplings", "method": {"name": "r²SCAN", "program": "dft", "known_error": "In our tests on 74 crystals, 83 quadrupole couplings of various elements lay typically 10% from the measured ones, and within 25% four times in five, though small ones can be far off."}, "notes": ["The gradients are for atoms at rest. Vzz is the tensor's principal value of largest size. A coupling is the size of eQVzz/h, for the isotope's tabulated quadrupole moment Q (Stone, IAEA, INDC(NDS)-0833, 2021). A site's number counts its element's sites in the structure's order.", "Spin–orbit coupling is left out, which can move the gradients at and beside Tl and Ta. In our tests it moved some heavy elements' by next to nothing, and Bi's in Bi₂Se₃ by over half.", "We haven't compared a gradient at Tl with measurement, so the known error doesn't cover it.", "The remaining notes are on the crystal's structure and ground state.", "In a wide-gap oxide of Ti, V, Nb, Ta, Mo or W, the gap in r²SCAN is typically 0 to 15% below the measured edge of absorption, by our tests."], "values": {"sites": {"Tl": {"Vzz_1e21_V_per_m2": 4.29, "asymmetry": 0.0}, "Ta1": {"Vzz_1e21_V_per_m2": -4.99, "asymmetry": 0.0, "isotope": "181Ta", "quadrupole_coupling_size_MHz": 383, "highest_NQR_line_MHz": 82.0}, "Ta2": {"Vzz_1e21_V_per_m2": 13.6, "asymmetry": 0.0, "isotope": "181Ta", "quadrupole_coupling_size_MHz": 1042, "highest_NQR_line_MHz": 223}, "Se": {"Vzz_1e21_V_per_m2": -33.7, "asymmetry": 0.0}, "O1": {"Vzz_1e21_V_per_m2": 1.66, "asymmetry": 0.33, "Vzz_axis": "towards a neighbouring Ta", "isotope": "17O", "quadrupole_coupling_size_MHz": 1.03, "highest_NQR_line_MHz": 0.302}, "O2": {"Vzz_1e21_V_per_m2": 13.9, "asymmetry": 0.1, "Vzz_axis": "towards a neighbouring Se", "isotope": "17O", "quadrupole_coupling_size_MHz": 8.58, "highest_NQR_line_MHz": 2.57}}}, "structure": {"cell": {"a": 5.542, "c": 10.209}, "sites": [["Tl", "1a", 0, 0, 0], ["Ta", "1b", 0, 0, 0.5], ["Ta", "2d", "1/3", "2/3", 0.2923], ["Se", "2d", "1/3", "2/3", 0.7616], ["O", "6i", 0.1658, 0.8342, 0.3868], ["O", "6i", 0.4927, 0.5073, 0.838]], "relaxed_in": "r²SCAN", "starting_structure": "a guess, made by putting other elements into another crystal's structure, and relaxing or resizing it with learned potentials"}, "ground_state": {"method": "r²SCAN", "program": "dft", "energy_above_hull_meV_per_atom": 0, "magnetic_order": "none"}, "notes_on_the_results": {"notes": ["By Löwdin's projections, O1's p orbital along the axis of Vzz holds 1.60 electrons, and the two across it 1.67 each on average; O2's p orbital along the axis of Vzz holds 1.40 electrons, and the two across it 1.77 each on average. These counts move charge from anions to cations, so they compare only between sites with like neighbours, and to about 0.03 electron. In our tests such counts followed large changes of a gradient, but not always those of about 10%."]}, "run_times": {"this_property": ["r²SCAN single point with electric field gradients (18 atoms, 196 k-points): 17 s on 4 vCPUs (AMD EPYC).", "r²SCAN single point (18 atoms, 196 k-points): 23 s on 4 vCPUs (AMD EPYC).", "Together these used 2.7 vCPU-minutes."]}}